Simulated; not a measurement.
{"formula": "RbAuSe", "space_group": "Cmcm", "property": "point defect", "of": {"defect": "Tb on Au's site"}, "method": {"name": "r²SCAN+rVV10 supercell at one k-point, searched from several starting structures in PBEsol, corrected for its size, and set against HSE06's band edges, with the 4f electrons of Tb held in the core, as many as Tb³⁺ has", "program": "VASP 6.6.1, with our DFT code for the band edges and the permittivity, and pydefect 0.10.1 for the correction", "known_error": "This sort of defect wasn't checked systematically, but donors' levels deeper than 0.1 eV were 0.4 eV from measured ones on average, and anion vacancies' 0.6 eV; any level at which the 4f shell of Tb gains or loses an electron is missing, and so is any charge that needs one; formation energies were 0.5 eV off for Schottky and Frenkel pairs, nearly all in halides, and a like calculation of neutral oxygen vacancies was 0.8 eV off."}, "notes": ["Charges from +2 to −2 were calculated, in a supercell of 48 atoms whose images lie 12.6 Å apart. There, at one mean-value k-point, away from Γ, VASP relaxed 15 defect structures with PBEsol, and then, with r²SCAN+rVV10, the best at each charge that the defect held. A relaxation stops, often at its first step in the second functional, once it is predicted to gain under 4 meV more in the first or 8 meV in the second, and that gain is counted. One that runs out of steps may have up to 50 meV left. The size correction (after Kumagai and Oba) uses a static permittivity of 5.3 to 9.5 by axis.", "Only the nearest neighbours are listed, so longer bonds may be left out.", "The remaining notes are on the crystal's structure and ground state.", "The gap in r²SCAN+rVV10 is typically 20 to 30% too narrow, by our tests.", "With spin–orbit coupling a gap in r²SCAN+rVV10 is usually too narrow, so it needn't be nearer the real one than the gap without."], "caution": "Some of these results are doubtful; see the notes after them.", "structure": {"cell": {"a": 6.719, "b": 8.348, "c": 6.688}, "sites": [["Rb", "4c", 0, 0.3686, 0.25], ["Au", "4a", 0, 0, 0], ["Se", "4c", 0, 0.788, 0.25]], "relaxed_in": "r²SCAN+rVV10", "starting_structure": "a measured one from the Crystallography Open Database"}, "values": {"stable_charges": null, "transition_levels": null, "formation_energy_with_fermi_level_at_valence_band_top_eV": null, "formation_energy_with_fermi_level_in_mid_gap_eV": null}, "ground_state": {"method": "r²SCAN+rVV10", "program": "our DFT code", "energy_above_hull_meV_per_atom": 0, "magnetic_order": "none"}, "notes_on_the_results": {"notes": ["The band edges are HSE06's, by our DFT code, 2.7 eV apart. Aligned by the mean electrostatic potential, HSE06's valence-band top lies 0.37 eV below r²SCAN+rVV10's, and its conduction-band bottom 0.19 eV above r²SCAN+rVV10's, whose gap is 2.10 eV with the supercell's settings. These values leave out spin–orbit coupling, which narrows the ground state's gap by 0.10 eV. Unless it is said below, a deep level stays put while those edges move, so its depth changes by that edge's shift.", "The defect's levels aren't settled, since at a charge of +2, −1 and −2 the whole cell rearranged. Started from the same rearrangement, the perfect supercell gains nothing that matters in PBEsol, so the rearrangement is the defect's own, and reaches too far for this cell.", "The study goes on without counting those runs of the defect, so none of the numbers below is settled. That leaves no calculated state at a charge of +2, −1 and −2, though one there may be stable. It may lie far lower, so any formation energy below may be far too high, and any charge beyond those that were calculated is a guess. As the Fermi level rises through the gap, the defect's charge goes from +1 to 0. (+1/0) lies 1.99 eV above the valence-band top and 0.67 eV below the conduction-band bottom.", "At a charge of +1, with one unpaired electron and 63% of the atoms' spin on one Tb, it has 3 Se at 2.69 to 2.85 Å and 1 Au at 3.03 Å, where Au had 2 Se at 2.43 Å, and lies 1.1 Å off the site. At a charge of 0, it has 2 Se at 2.68 Å and 2 Au at 3.06 Å, where Au had 2 Se at 2.43 Å, and lies 0.3 Å off the site.", "Formation energy, not settled: 4.69 eV with the Fermi level in mid-gap (3.37 eV at the valence-band top and 5.35 eV at the conduction-band bottom), under the conditions of growth that favour the defect most, with chemical potentials, counted from the elements at 0 K, of −4.89 eV for Tb and 0.00 eV for Au, in equilibrium with elemental Au, solid Rb₃AuSe₂ (structure by analogy) and solid RbTbSe₂ from the Materials Project.", "At a charge of 0 the defect can capture a hole from the valence-band top, which frees 1.99 eV. Its luminescence isn't settled, since its levels aren't, so these numbers are only for information. The atoms then move, by 15.7 amu^½ Å in mass-weighted distance, and give 0.80 eV to phonons, so the emission peaks at 1.19 eV. Of that relaxation, 0.12 eV is the correction for the cell's size, mostly for the ions' polarisation beyond it. The motion and its forces are only those within the cell. By the forces that set off that motion, the phonons' mean energy is 6 meV, and so the Huang–Rhys factor is 124. That makes the band 0.17 eV wide at half its height in the cold, and 0.48 eV at 300 K. The two states' parabolas cross 0.44 eV up, which is the classical barrier to capture without light. Any error in HSE06's gap passes into these energies.", "At a charge of +2, −1 and −2 at least one starting structure didn't settle, or rearranged the whole cell, and is left out. The 4f electrons of Tb are held in the core, so any band edge, level or trapping that they would bring is left out.", "These further numbers aren't settled. States at a charge of +2, −1 and −2 aren't counted, since the whole cell rearranged. If they are counted, then by r²SCAN+rVV10's own states, at +2, +1, 0, −1 and −2, (+2/+1) lies 1.29 eV below the conduction-band bottom, (+1/−1) lies 0.95 eV below the conduction-band bottom and (−1/−2) lies 0.79 eV below the conduction-band bottom. The formation energy in mid-gap is then 4.65 eV, under the conditions of growth that favour the defect most."]}, "run_times": {"this_property": ["Our DFT code, r²SCAN single point, 2 runs (6 atoms): 6 s (60 k-points) and 6 s (192 k-points) on 4 vCPUs (AMD EPYC).", "Our DFT code, r²SCAN single point with band energies, 4 runs (6 atoms, 60 k-points): from 6 s to 8 s (both of those: bands at 16 k-points) on 4 vCPUs (AMD EPYC), summing to 29 s.", "Our DFT code, HSE06 single point with band energies (6 atoms, 64 k-points, bands at 3 k-points): 50 s on 16 vCPUs (AMD EPYC).", "Our DFT code, r²SCAN single point with band energies (6 atoms, 108 k-points, bands at 4 k-points): 8 s on 4 vCPUs (AMD EPYC).", "Our DFT code, r²SCAN DFPT Γ-point phonons, permittivity and Born charges with their ground state (6 atoms, 72 k-points, further k-points of its own for the field's response): 24 s on 16 vCPUs (AMD EPYC).", "pydefect, finite-size charge corrections, 17 runs: 2 to 3 s each on 4 vCPUs, summing to 45 s.", "Its runs, timed or not, include those on the perfect crystal, and any on an element, but not those behind its hull of competing phases."]}}